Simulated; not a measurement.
{"formula": "Zr5Al3N", "space_group": "P6_3/mcm", "property": "relaxed structure and formation energy", "method": {"name": "r²SCAN", "program": "dft", "known_error": "On alloys and other crystals with few anions or none in our tests, it missed measured formation enthalpies by 0.05 eV per atom and volumes by 1.5% on average. Its competing phases and elements may have used one too. Put on one zero, their energies agreed within 0.13 meV per atom in nine of ten, but about one magnetic run in fifty ended in another state."}, "notes": ["A learned potential took the relaxation's first steps, and DFT finished it. No distortion of lower symmetry was looked for, except any that an order of spins or orbitals brings, so the crystal may be unstable against one.", "The hull is built from a list of measured and predicted phases of these elements, in the same method. Most of those were relaxed by a learned potential and then loosely by DFT, which in a few left the potential's cell as it was.", "In our tests the cohesive energies of 22 transition metals missed by 0.4 eV per atom on average, and a compound carries its elements' errors in proportion.", "The states at the Fermi level are averaged over about 0.1 eV.", "A label such as Zr1 counts that element's sites, in the structure's order.", "The formation energy is relative to ω-Zr (lower in r²SCAN than its usual form), fcc Al and N₂ molecules.", "Our list of phases has no other structure of this formula, so none was compared.", "The relaxed crystal is itself among the listed phases, one from the Materials Project."], "values": {"formation_energy_eV_per_atom": -0.797, "energy_above_hull_meV_per_atom": 52, "cohesive_energy_eV_per_atom": 5.69, "band_gap_eV": 0.0, "states_at_fermi_level_per_eV_per_atom": 0.62, "unenhanced_sommerfeld_coefficient_mJ_per_K2_per_mol_of_atoms": 1.47, "density_g_per_cm3": 5.53, "volume_Å3_per_atom": 18.38, "magnetic_order": "none", "dimensions_of_bonding": 3, "is_polar": false, "nearest_neighbours_Å": {"Zr–N": 2.31, "Zr–Zr": 2.82, "Zr–Al": 2.88}, "neighbours": {"Zr1": "8 Zr (2 at 2.82 and 6 at 3.58 Å) and 6 Al at 2.88 Å", "Zr2": "2 N at 2.31 Å (75° apart), 5 Al (2 at 2.88, 1 at 3.08 and 2 at 3.19 Å) and 10 Zr (2 at 3.18, 4 at 3.37 and 4 at 3.58 Å)", "Al": "9 Zr (6 at 2.88, 1 at 3.08 and 2 at 3.19 Å) and 2 Al at 3.24 Å", "N": "6 Zr at 2.31 Å [NZr₆ octahedron, angles 87 to 93°]"}, "lowest_mixture_of_other_formulas": [{"formula": "Zr3AlN", "space_group": "Cmcm", "share_of_atoms": 0.556, "formation_energy_eV_per_atom": -1.095, "structure_is_from": "the Materials Project"}, {"formula": "Zr6Al7", "space_group": "R-3m", "share_of_atoms": 0.289, "formation_energy_eV_per_atom": -0.558, "structure_is_by_analogy": true}, {"formula": "Zr4Al3", "space_group": "P6/mmm", "share_of_atoms": 0.156, "formation_energy_eV_per_atom": -0.512, "structure_is_from": "the Materials Project"}], "energy_above_that_mixture_meV_per_atom": 52}, "structure": {"cell": {"a": 8.228, "c": 5.644}, "sites": [["Zr", "4d", "1/3", "2/3", 0], ["Zr", "6g", 0.2228, 0, 0.25], ["Al", "6g", 0.597, 0, 0.25], ["N", "2b", 0, 0, 0]], "relaxed_in": "r²SCAN", "before_relaxation": {"source": "a calculated one from the Materials Project", "space_group": "P6_3/mcm", "cell": {"a": 8.246, "c": 5.69}, "sites": [["Zr", "4d", "1/3", "2/3", 0], ["Zr", "6g", 0.2232, 0, 0.25], ["Al", "6g", 0.5968, 0, 0.25], ["N", "2b", 0, 0, 0]]}}, "notes_on_the_results": {"notes": ["No lower state came from starting with parallel or opposed spins. The first, coarse run had moments, which died in the relaxation."]}, "run_times": {"relaxation_and_ground_state": ["The learned potential PET-MAD, first guess at the structure, which DFT may not use (18 atoms): 11 s on 4 vCPUs (Intel Xeon).", "r²SCAN single point, 5 runs (18 atoms): from 11 s (175 k-points, light settings) to 21 s (324 k-points) on 4 vCPUs, summing to 74 s.", "r²SCAN single point, 8 runs (spin-polarised, light settings): from 8 s (18 atoms, 175 k-points) to 47 s (36 atoms, 126 k-points) on 16 vCPUs (AMD EPYC), summing to 2.4 min.", "r²SCAN relaxation, 3 runs (18 atoms, 5 steps): from 13 s to 19 s (both of those: 175 k-points, spin-polarised) on 16 vCPUs (AMD EPYC), summing to 46 s.", "r²SCAN single point with band energies (18 atoms, 175 k-points, bands at 78 k-points): 14 s on 16 vCPUs (AMD EPYC).", "Together these used 60 vCPU-minutes."]}}